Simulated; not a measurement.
{"formula": "LaRu2GeN", "space_group": "Cmcm", "property": "orbital make-up of the electronic states", "method": {"name": "r²SCAN, with Löwdin's projections of the states", "program": "our DFT code", "known_error": "In our tests on 61 crystals, our DFT code and VASP agreed within 0.05 eV on a centre and 1 point on a share nine times in ten, but another choice of orbitals often changes a share by 10 to 60% of itself, and typically moves a centre by 0.1 eV, or by 0.3 for an early metal's d and 0.7 for a metal's p."}, "notes": ["Our DFT code projects the states on free atoms' orbitals, made orthogonal by Löwdin's method, and our own script averages over energy, so counts and shares are approximate.", "A shell's centre is the mean energy of the middle 80% of its filled states, over all its element's atoms, and its marks are the means around their 10% and 90% points. Its count includes its share of the bonds, so a formally empty shell has one too.", "What a shell has below the lowest energy that is counted, as in the 2s bands of N, O and F, is left out, so its count can be short.", "Energies are from the Fermi level, and states are counted down to −12 eV, or −17 for Ge 4s. A shell may have gaps between its marks, so its centre is a mean and needn't be a level. Weight in a distant band can pull a mark far out, and the centre too.", "Densities of states are of both spins, and are converged to about 5%, except beside narrow peaks and in dips. Those at the Fermi level are averaged over about 0.1 eV, so beside a steep edge they take in its tail.", "The rest of the states lies in shells that aren't named, such as most elements' outer s, or in no orbital, as between the atoms. Most metals' empty p shells aren't projected on, so their neighbours' counts and shares take in part of that weight.", "The d shell of La is wide enough to take in part of the neighbours' states, so its weight in the filled states and at the Fermi level can be too high.", "The f shell of La is empty in the free atom, so its count is mixed in from other states, and its weight in the filled states and at the Fermi level depends much on the projection."], "values": {"filled_shells": {"La 5d": {"electrons_per_atom": 1.9, "centre_eV": -2.87, "lower_mark_eV": -6.9, "upper_mark_eV": -0.5}, "La 4f": {"electrons_per_atom": 0.2, "centre_eV": -2.14, "lower_mark_eV": -5.6, "upper_mark_eV": -0.3}, "Ru 4d": {"electrons_per_atom": 7.1, "centre_eV": -2.68, "lower_mark_eV": -5.8, "upper_mark_eV": -0.6}, "Ge 4s": {"electrons_per_atom": 1.3, "centre_eV": -9.45, "lower_mark_eV": -10.0, "upper_mark_eV": -6.0}, "Ge 4p": {"electrons_per_atom": 2.7, "centre_eV": -3.61, "lower_mark_eV": -5.1, "upper_mark_eV": -1.2}, "N 2p": {"electrons_per_atom": 3.8, "centre_eV": -5.45, "lower_mark_eV": -6.6, "upper_mark_eV": -2.5}}, "states_at_the_fermi_level_per_eV_per_atom": 0.46, "mean_states_per_eV_per_atom_in_ranges_from_the_fermi_level": {"−1.5 to 0 eV": 0.73, "−0.3 to 0 eV": 0.52, "0 to 0.3 eV": 0.39, "0 to 1.5 eV": 0.6}, "shares_at_the_fermi_level_percent": {"Ru 4d": 64, "La 5d": 14, "N 2p": 8, "Ge 4p": 6, "La 4f": 3, "Ge 4s": 1, "the rest": 5}, "states_at_the_fermi_level_per_eV_per_atom_of_its_element": {"La 5d": 0.32, "La 4f": 0.06, "Ru 4d": 0.73, "Ge 4s": 0.025, "Ge 4p": 0.14, "N 2p": 0.18}}, "structure": {"cell": {"a": 3.956, "b": 11.319, "c": 7.273}, "sites": [["La", "4c", 0, 0.4503, 0.25], ["Ru", "8f", 0, 0.1617, 0.0551], ["Ge", "4c", 0, 0.7286, 0.25], ["N", "4a", 0, 0, 0]], "relaxed_in": "r²SCAN", "starting_structure": "a calculated one from the Alexandria database"}, "ground_state": {"method": "r²SCAN", "program": "our DFT code", "energy_above_hull_meV_per_atom": 16, "magnetic_order": "none"}, "notes_on_the_results": {"notes": ["Within 1.5 eV of the Fermi level the density of states, per eV and atom and averaged over about 0.1 eV, is highest (1.16) at −0.60 eV. It stays above half of that from −0.88 to −0.33 eV. Within 1.5 eV of the Fermi level it is lowest (0.37) at +0.20 eV."]}, "run_times": {"this_property": ["Our DFT code, r²SCAN single point with density of states (10 atoms, 500 k-points, 2,916-point k-mesh for the density of states): 38 s on 16 vCPUs (AMD EPYC)."]}}